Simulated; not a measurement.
{"formula": "ScCl", "space_group": "R-3m", "property": "electric field gradients and quadrupole couplings", "method": {"name": "r²SCAN+rVV10", "program": "dft", "known_error": "In our tests on 74 crystals, none a known magnet or with a U, 83 quadrupole couplings lay typically 10% from the measured ones, but small ones can be far off, and in four salts with nearly degenerate d orbitals Fe's Mössbauer splittings were mostly 1.6 to 3 times too large."}, "notes": ["The gradients are for atoms at rest. Vzz is the tensor's principal value of largest size. A coupling is the size of eQVzz/h, for the isotope's tabulated quadrupole moment Q (Stone, IAEA, INDC(NDS)-0833, 2021).", "The gradients are those of the magnetic state, whose order, uneven filling of the orbitals or slight distortion can give a site a gradient or an asymmetry that the structure's symmetry forbids. Where it makes a site's atoms differ, the largest is given. An NQR line leaves out the hyperfine field of that order, which would split it.", "The remaining notes are on the crystal's structure and ground state.", "Without a U, r²SCAN+rVV10 can turn an insulating oxide or halide with moments into a metal.", "r²SCAN+rVV10 can give a metal moments that are too large, or that the real one lacks, and can choose the wrong order."], "caution": "Some of these results are doubtful; see the notes after them.", "values": {"sites": {"Sc": {"Vzz_1e21_V_per_m2": -1.74, "asymmetry": 0.0, "isotope": "45Sc", "quadrupole_coupling_size_MHz": 9.23, "highest_NQR_line_MHz": 1.98}, "Cl": {"Vzz_1e21_V_per_m2": 0.72, "asymmetry": 0.0, "Vzz_axis": "along c", "isotope": "35Cl", "quadrupole_coupling_size_MHz": 1.43, "highest_NQR_line_MHz": 0.713}}}, "structure": {"cell": {"a": 3.459, "c": 26.536}, "sites": [["Sc", "6c", 0, 0, 0.214], ["Cl", "6c", 0, 0, 0.3913]], "relaxed_in": "r²SCAN+rVV10", "starting_structure": "a calculated one from the Materials Project"}, "ground_state": {"method": "r²SCAN+rVV10", "program": "dft", "energy_above_hull_meV_per_atom": 0, "magnetic_order": "ferromagnetic", "kind_of_order_is_decided_in_this_method": false}, "notes_on_the_results": {"notes": ["By Löwdin's projections, Cl's p orbital along the axis of Vzz holds 1.81 electrons, and the two across it 1.82 each on average. These counts move charge from anions to cations, so they compare only between sites with like neighbours, and to about 0.03 electron. In our tests an imbalance of under 0.2 electron followed the gradient poorly.", "At Sc, a coarser mesh of k-points may change the gradient by up to a quarter, or by 0.04 × 10²¹ V/m² where it is small.", "The remaining notes are on the crystal's structure and ground state.", "The magnetic order is undecided, since the lowest states are too close to rank with confidence."]}, "run_times": {"this_property": ["r²SCAN+rVV10 single point with electric field gradients, 2 runs (4 atoms, spin-polarised): 35 s (5,488 k-points) and 55 s (12,250 k-points) on 16 vCPUs (AMD EPYC).", "r²SCAN+rVV10 single point (4 atoms, 3,136 k-points, spin-polarised): 22 s on 16 vCPUs (AMD EPYC).", "Together these used 30 vCPU-minutes."]}}